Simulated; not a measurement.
{"material": "amorphous W₇₀Si₁₉Ti₁₁", "nominal_atomic_percent": {"Si": 19.0, "Ti": 11.0, "W": 70.0}, "how_its_cells_were_made": "The learned potential PET-MAD-S 1.6 cooled 6 melts of about 100 atoms (starting temperature 3100 to 3700 K) at 35 to 41 K/ps, with its pressure corrected to DFT's, to 45% of their starting temperature, and then to 300 K in a few ps. VASP, in r²SCAN at one k-point, without spin, then relaxed each glass's atoms and volume at 0 K. So fast a quench leaves more disorder than a real glass has, and the composition may really crystallise or unmix.", "cells": 6, "density": {"method": "The volume that VASP's r²SCAN gave after the learned potential's quench.", "known_error": "Against 31 measured amorphous metals it was 3% high on average, and its root-mean-square error in a change was 9%.", "g_per_cm3": 14.8}, "resistivity": {"method": "Calculated by the Kubo–Greenwood formula, in r²SCAN without spin, by our plane-wave PAW DFT code, at 500 eV on a shifted 3×3×3 mesh. The formula's delta function is broadened to a half-width of 0.1 eV at 1/e of its height. The cells' conductivities are averaged over the axes and then over the cells. The structure is VASP's relaxed one, with no thermal motion, so the temperature enters only by the Fermi function. Spin–orbit coupling, localisation beyond the cell, and a real sample's impurities, voids and surfaces are left out.", "known_error": "It narrowly missed our bar on 93 measured amorphous metals with under 40% of Mn, Fe and Co. It was about 10% low on average, and the root-mean-square error of the logarithm was 26% (32% among films), against 53% for one constant. By a split made afterwards, the 71 that are based on transition metals give 21% against 28%, with 83% of clearly different pairs in the right order, where our bar is 85%. All ten that measure over 300 µΩ cm came out at 0.4 to 0.7 of that. Only one of the 93 held nitrogen, and none was a boride or phosphide of an early transition metal.", "numerical_tests": "In tests on other cells, a 4×4×4 mesh moved seven resistivities by −2 to +7%. In PBEsol, 200 atoms moved three glasses' by about 1%, and raised a better conductor's by 19%. Our own sum on VASP's matrix elements agreed within 3% in three cells, in r²SCAN and PBEsol.", "cautions": ["Some of these results are doubtful; see the notes after them."], "at_300_k_microohm_cm": 176.0, "its_standard_error_over_the_cells": 5.0, "by_cell_microohm_cm": {"1": 196.0, "2": 178.0, "3": 165.0, "4": 165.0, "5": 175.0, "6": 183.0}, "at_other_broadenings_microohm_cm": {"0.05 eV": 184.0, "0.2 eV": 170.0, "0.4 eV": 161.0}, "notes_on_the_results": {"cautions": ["In cell 1, Bragg reflections are stronger than in most of our glasses, and such partial order can lower the resistivity.", "In cells 1, 2 and 6, the program found no broadening at which the conductivity is level at 300 K.", "Among the checked alloys that were calculated at 100 to 200 µΩ cm, one constant did as well as this method (22%), so a small difference from another such alloy may not be real."]}}, "thermal_conductivity": {"method": "The electrons' part is from the same Kubo–Greenwood sums, in r²SCAN without spin, by our plane-wave PAW DFT code. The vibrations' part is by the harmonic theory of Allen and Feldman, in r²SCAN without spin, by our plane-wave PAW DFT code. That relaxed the atoms of cells 1 and 2 again, and found the force constants by perturbation theory, at 500 eV and Γ with the levels smeared by 0.2 eV. They were interpolated to 4×4×4 wavevectors, and the theory's delta function was given a standard deviation of 0.51 meV. The structure is frozen at every temperature. Anharmonicity and the long free paths of sound waves are left out.", "known_error": "It failed our check on 17 totals from laboratories, with a root-mean-square error of the logarithm of 44%, against 42% for a guess from one resistivity for all. Without one paper's three Fe–Sn films, whose values are indirect, those are 27 and 39%. By a split made afterwards, the seven non-magnetic ones, all bulk glasses of Zr or Pd, give 9 and 15%, but are too few to judge by. The electrons' part has the resistivity's error. In five non-magnetic glasses the vibrations' part was 0.4 to 0.8 of what the measured total leaves after the Wiedemann–Franz law. Only room temperature was compared.", "total_at_300_k_w_per_m_k": 4.69, "electrons_part_at_300_k_w_per_m_k": 4.2, "their_lorenz_number_v2_per_k2": 2.47e-08, "vibrations_part_at_300_k_w_per_m_k": 0.48, "total_by_temperature_w_per_m_k": {"100 K": 1.79, "150 K": 2.53, "200 K": 3.25, "250 K": 3.97, "300 K": 4.69, "400 K": 6.13, "500 K": 7.6, "600 K": 9.09}}, "thermopower": {"method": "The same Kubo–Greenwood sums, in r²SCAN without spin, by our plane-wave PAW DFT code.", "known_error": "It isn't converged in the mesh or the broadening, and halving or doubling that flipped its sign in about a third of 270 alloys. In three papers' nine glasses, eight of them based on Ca or Ga, its sign was right, and its root-mean-square error was 4 µV/K, against 6 for guessing zero. It didn't follow their changes with composition.", "at_300_k_microvolt_per_k": 0.2, "its_standard_error_over_the_cells": 1.0, "at_other_broadenings_microvolt_per_k": {"0.05 eV": 5.7, "0.2 eV": -1.6}}, "density_of_states": {"method": "Our sums over the same levels, in r²SCAN without spin, by our plane-wave PAW DFT code, each broadened by exp(−x²/s²) with s = 0.15 eV, and counting both spins.", "known_error": "It wasn't checked against measurements. A measured Sommerfeld coefficient is larger than the bare one, by the electrons' coupling to vibrations and spins.", "at_the_fermi_level_per_ev_and_atom": 0.59, "bare_sommerfeld_coefficient_mj_per_k2_and_mole_of_atoms": 1.4, "by_depth_below_the_fermi_level_per_ev_and_atom": {"0.5 eV": 0.69, "1 eV": 0.79, "1.5 eV": 0.88, "2 eV": 0.97, "2.5 eV": 1.03, "3 eV": 1.03, "3.5 eV": 0.9, "4 eV": 0.73, "4.5 eV": 0.64, "5 eV": 0.58, "5.5 eV": 0.47, "6 eV": 0.38, "6.5 eV": 0.31, "7 eV": 0.22, "7.5 eV": 0.13, "8 eV": 0.0}}, "thermodynamics": {"method": "Our harmonic sums over the modes of cells 1 and 2, in r²SCAN without spin, by our plane-wave PAW DFT code, at constant volume and with no part for electrons or spins.", "known_error": "They weren't checked against measurements. They leave out anharmonicity, expansion, the glass transition and the configurational entropy.", "heat_capacity_j_per_g_k": {"100 K": 0.109, "150 K": 0.137, "200 K": 0.152, "250 K": 0.16, "300 K": 0.165, "400 K": 0.171, "500 K": 0.174, "600 K": 0.175}, "vibrational_entropy_at_300_k_j_per_k_and_mole_of_atoms": 33.1, "zero_point_energy_mev_per_atom": 34.1}, "run_times": ["r²SCAN ground state and Kubo–Greenwood sums in our DFT code, 6 runs (100 atoms): 232 to 255 s each on 16 vCPUs (AMD EPYC).", "r²SCAN relaxation, perturbation theory and Allen–Feldman sums in our DFT code, 2 runs (100 atoms): 699 to 710 s each on 16 vCPUs (AMD EPYC)."]}